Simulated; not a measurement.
{"formula": "Zr6Fe23", "space_group": "Fm-3m", "property": "surface energy and work function", "of": {"face": "(1 1 0)", "terminations": ["Zr2Fe11, with 2 Fe at 1.28 Å beneath it as cut", "2 Fe, with 2 Zr at 0.42 Å beneath it as cut"]}, "method": {"name": "r²SCAN on a slab", "program": "dft", "known_error": "In our r²SCAN tests on four faces of Fe and Ni, work functions were 0.25 to 1.0 eV too low, and Fe's mean surface energy matched measurement; other magnets' are untested."}, "notes": ["The slab was started in the crystal's magnetic order, and no other was tried at the face.", "The surface stress is rough: in our test on one face of a metal, it went from 0.8 to 1.9 N/m with the mesh and the thickness.", "The moments are sizes, for each element's outermost atoms, however deep those lie. Each is within a sphere whose radius is about 0.4 of its atom's shortest bond, so a change in that bond at the face changes the value by that alone.", "The cut breaks 32.8 Fe–Fe (2.40 to 2.86 Å), 20.5 Zr–Fe (2.87 to 2.99 Å) and 6.1 Zr–Zr (3.40 Å) bonds per nm², for the two new faces together.", "The slab's two sides differ, so its energy and stress are their means, and any pair of numbers is in the order of the terminations.", "The slab is bare and stoichiometric. A learned potential (PET-OMat) chose its cut and starting positions, from which r²SCAN relaxed it, with its middle held. A reconstruction may have been missed, and no other thickness was tried.", "The remaining notes are on the crystal's structure and ground state.", "r²SCAN puts the magnetic metals Cr, Fe and Co too low in energy beside many of their compounds, so one that has been made can seem unstable, most of all where that element is among its competing phases.", "r²SCAN can give a metal moments that are too large, or that the real one lacks, and can choose the wrong order."], "values": {"mean_surface_energy_J_per_m2": 2.39, "work_function_eV": [4.22, 4.01], "mean_tensile_surface_stress_averaged_over_directions_N_per_m": 1.6, "outer_atoms_move_out_from_slab_middle_A": [{"Zr": -0.14, "Fe": {"least": -0.13, "greatest": 0.12}}, {"Fe": 0.01}], "moment_within_spheres_of_topmost_atoms_μB": [{"Zr": 0.68, "Fe": 2.91}, {"Zr": 0.76, "Fe": 2.92}], "their_moment_within_spheres_in_the_crystal_μB": [{"Zr": 0.66, "Fe": {"least": 2.48, "greatest": 2.81}}, {"Zr": 0.66, "Fe": 2.59}]}, "structure": {"cell": {"a": 11.749}, "sites": [["Zr", "24e", 0.2956, 0, 0], ["Fe", "4a", 0, 0, 0], ["Fe", "24d", 0, 0.25, 0.25], ["Fe", "32f", 0.1215, 0.1215, 0.1215], ["Fe", "32f", 0.3267, 0.3267, 0.3267]], "relaxed_in": "r²SCAN", "starting_structure": "a calculated one from the Materials Project", "slab": {"atoms": 87, "thickness_A": 12.5, "surface_cell": {"a": 8.31, "b": 11.75, "gamma": 90.0}}}, "ground_state": {"method": "r²SCAN", "program": "dft", "energy_above_hull_meV_per_atom": 5, "magnetic_order": "ferrimagnetic"}, "notes_on_the_results": {"notes": ["Another cut of this face gives 2.4 J/m², as the mean of its two sides."]}, "run_times": {"this_property": ["The learned potential PET-OMat, first guess at the structure, which DFT may not use (29 atoms): 13 s on 4 vCPUs (Intel Xeon).", "The learned potential PET-OMat, screening and relaxations of candidate slabs, 3 runs (at most 96 atoms): from 64 s (1 face) to 79 s (4 faces) on 16 vCPUs, summing to 3.5 min.", "r²SCAN relaxation in a fixed cell (58 atoms, 25 k-points, spin-polarised, cell with vacuum, 5 steps): 8 s on one H100 GPU.", "r²SCAN relaxation in a fixed cell, 4 runs (spin-polarised, cell with vacuum): from 2.5 min (58 atoms, 25 k-points, 5 steps) to 18 min (87 atoms, 20 k-points, 6 steps) on 16 vCPUs, summing to 28 min.", "r²SCAN single point, 2 runs (spin-polarised): 4.2 min (29 atoms, 490 k-points) and 10 min (58 atoms, 49 k-points, cell with vacuum) on 4 vCPUs.", "r²SCAN single point, 2 runs (29 atoms, spin-polarised): 9 s (588 k-points) and 11 s (560 k-points) on one H100 GPU.", "r²SCAN single point, 4 runs (spin-polarised, cell with vacuum): from 94 s (58 atoms, 49 k-points) to 5.6 min (87 atoms, 35 k-points) on 16 vCPUs, summing to 14 min.", "Together these used 13 vCPU-hours and 29 s of an H100.", "These runs were for 5 cuts of its faces together."]}}